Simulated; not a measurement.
{"material": "Ni₃B on InP(001)", "family": "metallic compounds on III–V and II–VI semiconductors", "design": {"semiconductor": "InP", "face": "(001)", "contact": "Ni3B"}, "name": "Ni₃B on InP(001)", "semiconductor": "InP", "semiconductor_face": "(001)", "contact": "Ni3B", "contact_structure": "relaxed from COD 8102955", "contact_space_group": "Pnma", "spin": "none, so any magnetic order is left out", "terminating_element": null, "segregated_element": null, "method": "Periodic cells of alternating semiconductor and contact, each with two interfaces and its own orientation of the contact, which takes the strain. The learned potential PET-MAD chose each cell's endings and arrangement. Our DFT code then relaxed all but the semiconductor's middle in r²SCAN (PAW, 480 eV). A barrier joins r²SCAN's Fermi level to the bulk's HSE06 band edges through the electrostatic potential in that middle, with spin–orbit coupling in the valence edge. It and the interface energy are means of the cell's two interfaces. The interface energy is against the bulk semiconductor and the strained contact, whose strain energy is the learned potential's, at the chemical potentials given, which are in the middle of any range that is left free, and against the pure element for any added atoms. That with no reservoir has each cell at the potentials that favour it least, of those that the two crystals allow. A relaxation has settled once its forces are under 0.12 eV/Å and the next step promises under 0.03 eV, or once they are under 0.35 eV/Å and two steps have gained under 0.03 eV.", "check_against_measurements": {"summary": "This method failed its comparison with measurements on such contacts. Against 47 published barriers of cleanly laid contacts on III–V crystals, nearly all pure metals and two on an antimony-covered face, it was 0.30 eV off (root mean square), and 0.19 eV too low on average. The difference between two contacts on one crystal was 0.22 eV off, which is worse than the 0.17 eV of predicting none, though the difference between two semiconductors under one metal did beat that. These compounds, the ordered alloys and interface energies are unchecked. So these values are this method's, and aren't known to be a real contact's.", "properties": {}}, "notes": ["every interface is clean and at 0 K; the search lets the outer 3 to 4 Å of each crystal mix, which for a reactive metal can take up most or all of the contact, as that may be only 11 Å thick", "the search is short and can miss the lowest arrangement, and the barriers have no image lowering or band bending", "the k-mesh is shifted to leave out the zone's centre, so states at a band's very edge aren't sampled; a negative barrier means that the Fermi level lies in the band, and its size is rough", "VASP supplied the band edges' small steps from the k-mesh to the true extrema, and the spin–orbit shift"], "caution": "Some of these results are doubtful; see the notes after them.", "electron_barrier_eV": 0.4, "hole_barrier_eV": 0.94, "hse06_band_gap_eV": 1.34, "interface_energy_J_per_m2": 0.6, "interface_energy_with_no_reservoir_J_per_m2": 1.05, "values_are": "means over the cells", "cells_without_a_result": 0, "barrier_standard_error_eV": 0.12, "barrier_standard_error_is": "from these cells' scatter", "chemical_potentials_against_the_elements_eV": {"In": -0.38, "P": -0.38, "Ni": -0.16, "B": -0.48}, "cells": [{"contact_face": "(101)", "contact_strains_percent": [0.6, -1.9], "area_angstrom2": 87.1, "formula": "B24In40Ni87P48", "electron_barrier_eV": 0.28, "hole_barrier_eV": 1.06, "interface_energy_J_per_m2": 0.56, "rough_electron_barriers_at_the_semiconductors_upper_and_lower_faces_from_the_field_in_its_middle_eV": [0.35, 0.21], "k_mesh": [4, 4, 1], "largest_force_eV_per_angstrom": 0.064, "relaxation_settled": true, "thickest_mixed_layer_angstrom": 1.6, "contact_atoms": 111, "contact_atoms_over_3.6_angstrom_from_the_semiconductors": 53, "structure_from_the_learned_potential": {"lattice_angstrom": [[4.174, 8.349, 0.0], [-8.349, 4.174, 0.0], [0.66, 3.835, 36.813]], "species": ["B", "B", "B", "B", "Ni", "Ni", "Ni", "Ni", "B", "Ni", "Ni", "Ni", "Ni", "B", "B", "B", "Ni", "Ni", "Ni", "Ni", "Ni", "Ni", "Ni", "Ni", "Ni", "P", "Ni", "Ni", "Ni", "Ni", "Ni", "Ni", "P", "P", "P", "P", "P", "P", "In", "In", "In", "In", "In", "P", "P", "P", "P", "P", "In", "In", "In", "In", "In", "P", "P", "P", "P", "P", "In", "In", "In", "In", "In", "P", "P", "P", "P", "P", "In", "In", "In", "In", "In", "P", "P", "P", "P", "P", "In", "In", "In", "In", "In", "P", "P", "P", "P", "P", "In", "In", "In", "In", "In", "P", "P", "P", "P", "P", "In", "In", "In", "In", "In", "P", "P", "P", "P", "P", "In", "In", "In", "In", "In", "Ni", "P", "P", "P", "P", "Ni", "Ni", "Ni", "Ni", "Ni", "Ni", "P", "P", "Ni", "Ni", "Ni", "Ni", "Ni", "Ni", "Ni", "Ni", "Ni", "B", "B", "Ni", "B", "Ni", "Ni", "Ni", "B", "Ni", "Ni", "Ni", "Ni", "B", "B", "B", "B", "Ni", "Ni", "Ni", "Ni", "Ni", "Ni", "Ni", "Ni", "Ni", "Ni", "Ni", "Ni", "Ni", "Ni", "Ni", "Ni", "B", "B", "B", "B", "Ni", "Ni", "Ni", "Ni", "Ni", "Ni", "Ni", "Ni", "B", "B", "B", "B", "Ni", "Ni", "Ni", "Ni", "Ni", "Ni", "Ni", "Ni", "Ni", "Ni", "Ni", "Ni", "Ni", "Ni", "Ni", "Ni"], "cartesian_positions_angstrom": [[0.443, 6.024, -15.921], [-5.806, 4.007, -15.837], [-0.746, 9.548, -15.454], [1.431, 3.325, -15.375], [-1.78, 6.225, -15.353], [2.082, 7.614, -15.365], [-8.117, 4.218, -15.324], [-4.131, 5.433, -15.244], [-3.421, 7.296, -15.115], [-2.452, 10.679, -15.113], [2.062, 5.214, -15.086], [-0.286, 4.362, -15.059], [-4.257, 3.016, -15.033], [-1.446, 1.105, -14.997], [-4.686, 10.773, -14.785], [-2.445, 4.579, -14.48], [-3.976, 9.01, -14.184], [-1.609, 8.299, -14.162], [0.568, 2.1, -14.088], [0.701, 9.105, -14.04], [0.221, 6.749, -14.04], [-5.425, 7.087, -13.973], [-1.948, 2.722, -13.951], [-6.076, 4.487, -13.867], [-3.07, 6.49, -13.158], [-3.619, 11.652, -13.162], [-1.078, 0.592, -13.069], [-3.694, 4.124, -12.916], [2.647, 6.467, -12.962], [1.138, 4.253, -12.922], [-1.235, 4.774, -12.752], [-1.663, 10.481, -12.752], [-5.037, 5.687, -12.376], [-3.65, 2.049, -12.363], [-2.728, 8.575, -12.346], [-5.091, 8.634, -12.305], [-0.357, 2.719, -12.22], [0.376, 6.13, -12.042], [-2.05, 6.18, -10.665], [-6.594, 6.379, -10.437], [2.286, 6.361, -10.31], [-2.095, 2.099, -10.287], [-1.882, 10.434, -10.272], [-2.029, 8.233, -8.947], [-6.324, 4.222, -8.898], [-2.13, 4.25, -8.89], [2.079, 4.223, -8.857], [2.133, 8.384, -8.794], [-0.018, 8.328, -7.369], [-4.211, 4.202, -7.404], [-4.135, 8.31, -7.434], [0.03, -0.011, -7.308], [-0.028, 4.207, -7.397], [-4.181, 2.097, -5.937], [-4.175, 6.261, -5.914], [-4.166, 10.389, -5.917], [0.003, 2.112, -5.913], [0.0, 6.26, -5.896], [2.087, 6.262, -4.428], [-2.087, 2.087, -4.428], [-2.087, 6.262, -4.428], [-2.087, 10.436, -4.428], [-6.262, 6.262, -4.428], [2.087, 8.349, -2.952], [-2.087, 4.174, -2.952], [-2.087, 8.349, -2.952], [-6.262, 4.174, -2.952], [2.087, 4.174, -2.952], [-4.174, 8.349, -1.476], [0.0, 0.0, -1.476], [0.0, 4.174, -1.476], [0.0, 8.349, -1.476], [-4.174, 4.174, -1.476], [-4.174, 10.436, 0.0], [0.0, 2.087, 0.0], [0.0, 6.262, 0.0], [-4.174, 2.087, 0.0], [-4.174, 6.262, 0.0], [-2.087, 6.262, 1.476], [-2.087, 10.436, 1.476], [-6.262, 6.262, 1.476], [2.087, 6.262, 1.476], [-2.087, 2.087, 1.476], [-2.087, 8.349, 2.952], [-6.262, 4.174, 2.952], [2.087, 4.174, 2.952], [2.087, 8.349, 2.952], [-2.087, 4.174, 2.952], [0.0, 4.174, 4.428], [0.0, 8.349, 4.428], [-4.174, 4.174, 4.428], [-4.174, 8.349, 4.428], [0.0, 0.0, 4.428], [-0.078, 6.266, 5.879], [-4.2, 2.095, 5.905], [-4.17, 6.261, 5.935], [-4.149, 10.444, 5.954], [0.073, 2.068, 5.884], [-6.234, 6.225, 7.439], [2.009, 6.288, 7.296], [-2.047, 2.025, 7.259], [-2.11, 6.29, 7.447], [-2.051, 10.439, 7.485], [-1.948, 4.081, 8.74], [1.867, 8.362, 8.77], [2.046, 4.21, 8.778], [-2.05, 8.342, 9.015], [-6.234, 4.207, 9.033], [-4.252, 9.023, 10.107], [3.936, 8.047, 10.214], [-3.847, 3.572, 10.304], [0.054, 4.172, 10.396], [-0.021, 8.729, 10.627], [-6.058, 4.491, 11.286], [-6.765, 6.469, 11.942], [-1.113, 1.422, 12.05], [0.934, 6.503, 12.09], [-2.817, 5.245, 12.146], [-4.52, 10.492, 12.174], [-0.541, 10.678, 12.415], [-4.718, 6.517, 12.66], [2.023, 4.422, 12.653], [-2.353, 3.106, 12.609], [-0.68, 5.1, 12.643], [-2.592, 11.319, 12.753], [-3.962, 8.482, 12.814], [1.239, 8.996, 12.953], [0.029, 2.738, 13.409], [-2.044, 9.018, 13.591], [-6.487, 5.014, 13.656], [3.699, 8.442, 13.653], [-2.535, 6.542, 13.828], [-0.262, 7.263, 13.787], [-4.044, 4.455, 13.82], [2.118, 6.643, 13.89], [-3.549, 2.57, 14.165], [-5.625, 9.035, 14.476], [-3.882, 10.425, 14.633], [-4.602, 6.12, 14.759], [-5.715, 2.838, 14.728], [-1.74, 4.189, 14.766], [0.601, 4.908, 14.807], [1.61, 8.295, 14.839], [-6.274, 7.167, 14.888], [-1.826, 1.782, 14.914], [-0.07, 9.309, 15.05], [-3.973, 8.039, 15.033], [-1.072, 6.028, 15.132], [-7.409, 3.966, 15.166], [-0.142, 3.182, 15.434], [-2.294, 9.485, 15.556], [-3.163, 5.666, 16.058], [3.129, 7.799, 15.996], [-5.541, 4.893, 15.985], [0.734, 6.996, 16.063], [0.442, 1.422, 16.071], [-1.671, 7.655, 16.065], [-3.655, 3.225, 16.146], [2.616, 5.421, 16.321], [-0.827, 5.231, 16.948], [-2.926, 11.427, 16.903], [-4.947, 7.084, 17.08], [1.349, 9.165, 17.07], [-1.338, 2.822, 17.055], [-3.412, 9.038, 17.179], [1.036, 3.595, 17.078], [-1.078, 9.818, 17.141], [-4.36, 5.277, 17.644], [1.956, 7.355, 17.662], [-3.404, 2.464, 18.001], [-5.458, 8.72, 18.089], [-0.286, 7.51, 18.182], [-6.542, 5.428, 18.134], [-2.648, 6.734, 18.182], [-0.565, 0.456, 18.13], [-2.726, 4.329, 18.32], [-4.784, 10.597, 18.4], [-5.066, 3.542, 18.312], [1.211, 5.634, 18.386], [-1.95, 8.591, 18.5], [0.121, 2.342, 18.346], [-1.027, 5.804, 18.883], [-7.296, 3.708, 18.84], [-4.008, 8.282, 19.408], [-1.94, 2.032, 19.305], [-6.374, 7.501, 19.367], [-0.112, 9.575, 19.334], [-0.422, 3.973, 19.347], [-2.506, 10.251, 19.423], [-4.527, 5.869, 19.579], [1.746, 7.953, 19.619], [-1.692, 7.798, 20.353], [0.395, 1.521, 20.171], [2.564, 5.492, 20.5], [-3.703, 3.379, 20.443], [-2.206, 5.361, 20.478], [-4.274, 11.623, 20.508], [0.15, 6.138, 20.507], [-6.094, 4.089, 20.433]]}, "structure_relaxed_in_r2scan": {"lattice_angstrom": [[4.174, 8.349, 0.0], [-8.349, 4.174, 0.0], [0.644, 3.861, 36.797]], "species": ["B", "B", "B", "B", "Ni", "Ni", "Ni", "Ni", "B", "Ni", "Ni", "Ni", "Ni", "B", "B", "B", "Ni", "Ni", "Ni", "Ni", "Ni", "Ni", "Ni", "Ni", "Ni", "P", "Ni", "Ni", "Ni", "Ni", "Ni", "Ni", "P", "P", "P", "P", "P", "P", "In", "In", "In", "In", "In", "P", "P", "P", "P", "P", "In", "In", "In", "In", "In", "P", "P", "P", "P", "P", "In", "In", "In", "In", "In", "P", "P", "P", "P", "P", "In", "In", "In", "In", "In", "P", "P", "P", "P", "P", "In", "In", "In", "In", "In", "P", "P", "P", "P", "P", "In", "In", "In", "In", "In", "P", "P", "P", "P", "P", "In", "In", "In", "In", "In", "P", "P", "P", "P", "P", "In", "In", "In", "In", "In", "Ni", "P", "P", "P", "P", "Ni", "Ni", "Ni", "Ni", "Ni", "Ni", "P", "P", "Ni", "Ni", "Ni", "Ni", "Ni", "Ni", "Ni", "Ni", "Ni", "B", "B", "Ni", "B", "Ni", "Ni", "Ni", "B", "Ni", "Ni", "Ni", "Ni", "B", "B", "B", "B", "Ni", "Ni", "Ni", "Ni", "Ni", "Ni", "Ni", "Ni", "Ni", "Ni", "Ni", "Ni", "Ni", "Ni", "Ni", "Ni", "B", "B", "B", "B", "Ni", "Ni", "Ni", "Ni", "Ni", "Ni", "Ni", "Ni", "B", "B", "B", "B", "Ni", "Ni", "Ni", "Ni", "Ni", "Ni", "Ni", "Ni", "Ni", "Ni", "Ni", "Ni", "Ni", "Ni", "Ni", "Ni"], "cartesian_positions_angstrom": [[0.44, 6.015, -15.912], [-5.796, 4.016, -15.826], [-0.75, 9.546, -15.441], [1.447, 3.322, -15.361], [-1.787, 6.219, -15.345], [2.084, 7.626, -15.35], [-8.104, 4.205, -15.312], [-4.133, 5.434, -15.252], [-3.418, 7.309, -15.082], [-2.438, 10.682, -15.13], [2.062, 5.211, -15.09], [-0.291, 4.358, -15.063], [-4.232, 3.022, -15.071], [-1.422, 1.122, -14.99], [-4.706, 10.773, -14.772], [-2.442, 4.586, -14.46], [-3.971, 9.033, -14.153], [-1.621, 8.306, -14.158], [0.527, 2.106, -14.116], [0.707, 9.111, -14.043], [0.215, 6.743, -14.053], [-5.414, 7.101, -13.964], [-1.951, 2.724, -13.941], [-6.062, 4.511, -13.864], [-3.053, 6.457, -13.161], [-3.6, 11.629, -13.185], [-1.076, 0.555, -13.072], [-3.722, 4.104, -12.928], [2.636, 6.451, -12.952], [1.123, 4.252, -12.948], [-1.23, 4.749, -12.738], [-1.662, 10.489, -12.76], [-5.005, 5.7, -12.349], [-3.65, 2.037, -12.34], [-2.757, 8.58, -12.328], [-5.101, 8.628, -12.266], [-0.332, 2.684, -12.189], [0.374, 6.126, -12.041], [-2.075, 6.158, -10.668], [-6.575, 6.395, -10.437], [2.258, 6.38, -10.309], [-2.1, 2.124, -10.291], [-1.915, 10.426, -10.282], [-2.032, 8.222, -8.955], [-6.314, 4.232, -8.91], [-2.126, 4.247, -8.877], [2.08, 4.238, -8.861], [2.136, 8.407, -8.795], [-0.016, 8.33, -7.378], [-4.212, 4.197, -7.402], [-4.136, 8.312, -7.438], [0.039, -0.012, -7.318], [-0.02, 4.207, -7.395], [-4.184, 2.094, -5.926], [-4.177, 6.264, -5.907], [-4.166, 10.392, -5.913], [0.003, 2.111, -5.905], [0.001, 6.264, -5.889], [2.087, 6.262, -4.428], [-2.087, 2.087, -4.428], [-2.087, 6.262, -4.428], [-2.087, 10.436, -4.428], [-6.262, 6.262, -4.428], [2.087, 8.349, -2.952], [-2.087, 4.174, -2.952], [-2.087, 8.349, -2.952], [-6.262, 4.174, -2.952], [2.087, 4.174, -2.952], [-4.174, 8.349, -1.476], [0.0, 0.0, -1.476], [0.0, 4.174, -1.476], [0.0, 8.349, -1.476], [-4.174, 4.174, -1.476], [-4.174, 10.436, 0.0], [0.0, 2.087, 0.0], [0.0, 6.262, 0.0], [-4.174, 2.087, 0.0], [-4.174, 6.262, 0.0], [-2.087, 6.262, 1.476], [-2.087, 10.436, 1.476], [-6.262, 6.262, 1.476], [2.087, 6.262, 1.476], [-2.087, 2.087, 1.476], [-2.087, 8.349, 2.952], [-6.262, 4.174, 2.952], [2.087, 4.174, 2.952], [2.087, 8.349, 2.952], [-2.087, 4.174, 2.952], [0.0, 4.174, 4.428], [0.0, 8.349, 4.428], [-4.174, 4.174, 4.428], [-4.174, 8.349, 4.428], [0.0, 0.0, 4.428], [-0.079, 6.262, 5.874], [-4.195, 2.092, 5.902], [-4.17, 6.26, 5.93], [-4.142, 10.444, 5.947], [0.073, 2.072, 5.875], [-6.236, 6.234, 7.439], [2.012, 6.29, 7.294], [-2.034, 2.009, 7.266], [-2.111, 6.271, 7.451], [-2.044, 10.425, 7.496], [-1.957, 4.058, 8.76], [1.867, 8.35, 8.781], [2.038, 4.222, 8.783], [-2.048, 8.32, 9.024], [-6.247, 4.212, 9.022], [-4.248, 9.004, 10.13], [3.936, 8.0, 10.213], [-3.873, 3.572, 10.316], [0.05, 4.178, 10.415], [-0.028, 8.704, 10.654], [-6.073, 4.488, 11.26], [-6.776, 6.472, 11.924], [-1.073, 1.415, 12.039], [0.908, 6.494, 12.079], [-2.788, 5.235, 12.107], [-4.449, 10.49, 12.192], [-0.508, 10.645, 12.423], [-4.694, 6.499, 12.558], [1.998, 4.409, 12.649], [-2.322, 3.104, 12.604], [-0.67, 5.084, 12.675], [-2.554, 11.334, 12.782], [-4.008, 8.469, 12.896], [1.274, 9.017, 12.964], [0.043, 2.709, 13.45], [-2.057, 9.04, 13.594], [-6.459, 5.034, 13.648], [3.699, 8.45, 13.678], [-2.563, 6.546, 13.8], [-0.257, 7.282, 13.813], [-4.045, 4.442, 13.774], [2.128, 6.632, 13.864], [-3.518, 2.577, 14.177], [-5.626, 9.023, 14.464], [-3.884, 10.422, 14.679], [-4.612, 6.113, 14.707], [-5.702, 2.853, 14.741], [-1.761, 4.178, 14.77], [0.602, 4.912, 14.811], [1.606, 8.277, 14.834], [-6.283, 7.169, 14.934], [-1.824, 1.773, 14.942], [-0.065, 9.324, 15.054], [-3.971, 8.019, 15.062], [-1.082, 6.023, 15.105], [-7.401, 3.975, 15.162], [-0.159, 3.202, 15.466], [-2.27, 9.5, 15.571], [-3.179, 5.683, 16.036], [3.122, 7.8, 16.004], [-5.553, 4.915, 15.98], [0.74, 6.992, 16.073], [0.438, 1.427, 16.083], [-1.664, 7.649, 16.057], [-3.667, 3.245, 16.158], [2.618, 5.417, 16.309], [-0.834, 5.217, 16.917], [-2.912, 11.422, 16.892], [-4.956, 7.093, 17.107], [1.341, 9.177, 17.075], [-1.344, 2.809, 17.072], [-3.411, 9.04, 17.175], [1.033, 3.603, 17.094], [-1.07, 9.815, 17.152], [-4.353, 5.275, 17.622], [1.948, 7.371, 17.663], [-3.405, 2.476, 18.011], [-5.474, 8.737, 18.099], [-0.296, 7.516, 18.184], [-6.546, 5.437, 18.139], [-2.651, 6.742, 18.167], [-0.558, 0.458, 18.136], [-2.725, 4.342, 18.304], [-4.789, 10.605, 18.385], [-5.068, 3.555, 18.3], [1.203, 5.652, 18.362], [-1.955, 8.592, 18.493], [0.12, 2.337, 18.349], [-1.036, 5.793, 18.851], [-7.285, 3.706, 18.824], [-4.016, 8.294, 19.396], [-1.944, 2.036, 19.316], [-6.379, 7.51, 19.37], [-0.119, 9.588, 19.338], [-0.416, 3.974, 19.336], [-2.514, 10.251, 19.408], [-4.522, 5.876, 19.563], [1.738, 7.965, 19.616], [-1.702, 7.808, 20.35], [0.387, 1.532, 20.182], [2.546, 5.519, 20.478], [-3.715, 3.404, 20.431], [-2.203, 5.37, 20.455], [-4.275, 11.636, 20.496], [0.137, 6.16, 20.466], [-6.108, 4.102, 20.423]]}}, {"contact_face": "(110)", "contact_strains_percent": [0.2, -3.8], "area_angstrom2": 69.7, "formula": "B23In32Ni81P36", "electron_barrier_eV": 0.52, "hole_barrier_eV": 0.82, "interface_energy_J_per_m2": 0.63, "rough_electron_barriers_at_the_semiconductors_upper_and_lower_faces_from_the_field_in_its_middle_eV": [0.62, 0.41], "k_mesh": [4, 4, 1], "largest_force_eV_per_angstrom": 0.058, "relaxation_settled": true, "thickest_mixed_layer_angstrom": 0.8, "contact_atoms": 104, "contact_atoms_over_3.6_angstrom_from_the_semiconductors": 59, "structure_from_the_learned_potential": {"lattice_angstrom": [[8.349, 0.0, 0.0], [0.0, 8.349, 0.0], [-0.019, 1.444, 38.052]], "species": ["Ni", "Ni", "B", "B", "Ni", "Ni", "Ni", "Ni", "Ni", "Ni", "Ni", "Ni", "Ni", "B", "B", "Ni", "B", "Ni", "Ni", "P", "Ni", "Ni", "Ni", "Ni", "Ni", "Ni", "Ni", "Ni", "P", "P", "P", "In", "In", "In", "In", "P", "P", "P", "P", "In", "In", "In", "In", "P", "P", "P", "P", "In", "In", "In", "In", "P", "P", "P", "P", "In", "In", "In", "In", "P", "P", "P", "P", "In", "In", "In", "In", "P", "P", "P", "P", "In", "In", "In", "In", "P", "P", "P", "P", "In", "In", "In", "In", "P", "P", "P", "P", "In", "In", "In", "In", "P", "Ni", "Ni", "P", "P", "Ni", "Ni", "Ni", "Ni", "Ni", "Ni", "P", "Ni", "Ni", "B", "Ni", "B", "Ni", "B", "B", "Ni", "Ni", "Ni", "Ni", "Ni", "Ni", "Ni", "Ni", "Ni", "B", "B", "Ni", "Ni", "Ni", "Ni", "B", "B", "Ni", "Ni", "Ni", "Ni", "Ni", "Ni", "Ni", "Ni", "B", "B", "Ni", "Ni", "Ni", "Ni", "B", "B", "Ni", "Ni", "Ni", "Ni", "Ni", "Ni", "Ni", "Ni", "B", "B", "Ni", "Ni", "Ni", "Ni", "B", "B", "Ni", "Ni", "Ni", "Ni", "Ni", "Ni", "Ni", "Ni", "B", "B", "Ni", "Ni"], "cartesian_positions_angstrom": [[0.372, 0.049, -15.477], [0.393, 4.183, -15.429], [2.005, 5.365, -15.329], [2.031, 1.226, -15.308], [6.47, 5.097, -14.993], [6.49, 0.984, -14.997], [3.946, 0.929, -14.858], [3.926, 5.114, -14.85], [2.423, 7.267, -14.883], [5.093, 7.149, -14.874], [5.092, 2.993, -14.661], [2.516, 3.108, -14.65], [0.23, 6.292, -14.399], [6.989, 7.508, -14.416], [7.042, 3.283, -14.362], [0.344, 2.08, -14.317], [3.722, 7.747, -13.588], [2.05, 5.273, -13.254], [2.151, 0.817, -13.194], [3.699, 3.958, -12.946], [8.187, 8.273, -12.925], [8.249, 4.09, -12.896], [5.573, 0.027, -12.863], [6.709, 6.266, -12.832], [6.772, 2.039, -12.776], [5.766, 4.169, -12.613], [4.235, 6.154, -12.381], [4.241, 2.021, -12.237], [0.38, 6.218, -12.166], [0.471, 1.979, -12.145], [3.691, 8.276, -11.743], [6.015, 6.133, -10.419], [2.301, 6.304, -10.383], [6.037, 2.059, -10.365], [2.379, 2.166, -10.352], [6.223, 8.27, -8.916], [2.158, 4.238, -8.861], [6.28, 4.121, -8.84], [2.034, 0.051, -8.848], [4.212, 4.175, -7.33], [4.149, 8.339, -7.404], [0.033, 4.181, -7.395], [-0.054, 8.348, -7.407], [4.176, 6.272, -5.895], [4.176, 2.066, -5.904], [0.001, 6.264, -5.915], [-0.0, 2.087, -5.92], [6.262, 2.087, -4.428], [6.262, 6.262, -4.428], [2.087, 2.087, -4.428], [2.087, 6.262, -4.428], [6.262, 4.174, -2.952], [6.262, 0.0, -2.952], [2.087, 4.174, -2.952], [2.087, 0.0, -2.952], [0.0, 8.349, -1.476], [0.0, 4.174, -1.476], [4.174, 8.349, -1.476], [4.174, 4.174, -1.476], [0.0, 2.087, 0.0], [0.0, 6.262, 0.0], [4.174, 2.087, 0.0], [4.174, 6.262, 0.0], [2.087, 6.262, 1.476], [2.087, 2.087, 1.476], [6.262, 6.262, 1.476], [6.262, 2.087, 1.476], [2.087, 0.0, 2.952], [2.087, 4.174, 2.952], [6.262, 0.0, 2.952], [6.262, 4.174, 2.952], [4.174, 4.174, 4.428], [4.174, 8.349, 4.428], [0.0, 4.174, 4.428], [0.0, 0.0, 4.428], [4.164, 6.268, 5.894], [4.161, 2.083, 5.916], [0.034, 6.267, 5.873], [-0.009, 2.074, 5.931], [6.237, 2.076, 7.42], [6.289, 6.321, 7.304], [2.086, 2.03, 7.423], [2.082, 6.267, 7.396], [6.309, 4.266, 8.77], [2.071, 4.155, 8.839], [6.16, 8.306, 8.881], [2.006, 8.304, 8.947], [4.2, 4.326, 10.24], [8.317, 4.294, 10.375], [8.192, 0.04, 10.478], [4.04, 7.897, 10.492], [5.273, 2.026, 11.183], [0.063, 2.363, 12.057], [8.074, 6.404, 12.15], [1.88, 1.378, 12.271], [1.729, 5.598, 12.27], [3.876, 5.636, 12.4], [6.471, 1.231, 12.733], [3.954, 1.406, 12.759], [5.164, 3.58, 12.775], [5.016, 7.631, 12.9], [2.513, 3.479, 12.885], [6.15, 5.604, 12.907], [2.493, 7.636, 12.926], [0.284, 0.23, 13.349], [6.921, 7.549, 13.37], [0.254, 4.37, 13.378], [7.03, 3.007, 13.427], [2.124, 5.65, 14.384], [3.716, 6.832, 14.403], [3.712, 2.707, 14.386], [2.124, 1.479, 14.425], [8.202, 6.59, 14.749], [8.22, 2.421, 14.838], [5.609, 2.336, 14.842], [6.703, 4.444, 14.802], [5.662, 6.555, 14.921], [4.205, 4.547, 14.954], [6.788, 0.278, 15.016], [4.232, 0.312, 15.062], [0.358, 0.558, 15.4], [0.298, 4.733, 15.399], [1.962, 7.734, 15.472], [1.961, 3.586, 15.468], [3.755, 6.506, 16.422], [3.748, 2.328, 16.404], [5.344, 5.287, 16.488], [5.406, 1.188, 16.503], [1.484, 5.561, 16.853], [1.499, 1.382, 16.874], [7.266, 5.63, 16.879], [7.337, 1.475, 16.997], [0.044, 7.71, 17.002], [0.058, 3.568, 17.03], [5.865, 7.672, 17.138], [5.864, 3.456, 17.08], [1.983, 7.407, 17.467], [1.988, 3.24, 17.462], [3.611, 0.249, 17.538], [3.611, 4.422, 17.517], [5.41, 5.636, 18.499], [5.417, 1.478, 18.514], [7.046, 6.795, 18.548], [7.026, 2.684, 18.577], [3.158, 6.586, 18.922], [3.165, 2.438, 18.918], [0.623, 6.51, 19.004], [0.616, 2.337, 19.013], [1.72, 0.244, 19.084], [1.72, 4.425, 19.092], [7.526, 0.306, 19.165], [7.529, 4.52, 19.164], [3.649, 0.591, 19.543], [3.65, 4.738, 19.538], [5.263, 7.734, 19.608], [5.276, 3.564, 19.638], [7.061, 6.481, 20.556], [7.083, 2.32, 20.573], [0.353, 5.327, 20.626], [0.346, 1.123, 20.6], [4.801, 5.528, 21.048], [4.812, 1.416, 21.006], [2.281, 5.646, 21.095], [2.266, 1.495, 21.043], [3.378, 7.73, 21.14], [3.346, 3.56, 21.18], [0.837, 7.628, 21.227], [0.836, 3.49, 21.248], [5.297, 7.371, 21.596], [5.248, 3.286, 21.669], [6.926, 0.211, 21.646], [6.908, 4.403, 21.685]]}, "structure_relaxed_in_r2scan": {"lattice_angstrom": [[8.349, 0.0, 0.0], [0.0, 8.349, 0.0], [-0.102, 1.443, 38.043]], "species": ["Ni", "Ni", "B", "B", "Ni", "Ni", "Ni", "Ni", "Ni", "Ni", "Ni", "Ni", "Ni", "B", "B", "Ni", "B", "Ni", "Ni", "P", "Ni", "Ni", "Ni", "Ni", "Ni", "Ni", "Ni", "Ni", "P", "P", "P", "In", "In", "In", "In", "P", "P", "P", "P", "In", "In", "In", "In", "P", "P", "P", "P", "In", "In", "In", "In", "P", "P", "P", "P", "In", "In", "In", "In", "P", "P", "P", "P", "In", "In", "In", "In", "P", "P", "P", "P", "In", "In", "In", "In", "P", "P", "P", "P", "In", "In", "In", "In", "P", "P", "P", "P", "In", "In", "In", "In", "P", "Ni", "Ni", "P", "P", "Ni", "Ni", "Ni", "Ni", "Ni", "Ni", "P", "Ni", "Ni", "B", "Ni", "B", "Ni", "B", "B", "Ni", "Ni", "Ni", "Ni", "Ni", "Ni", "Ni", "Ni", "Ni", "B", "B", "Ni", "Ni", "Ni", "Ni", "B", "B", "Ni", "Ni", "Ni", "Ni", "Ni", "Ni", "Ni", "Ni", "B", "B", "Ni", "Ni", "Ni", "Ni", "B", "B", "Ni", "Ni", "Ni", "Ni", "Ni", "Ni", "Ni", "Ni", "B", "B", "Ni", "Ni", "Ni", "Ni", "B", "B", "Ni", "Ni", "Ni", "Ni", "Ni", "Ni", "Ni", "Ni", "B", "B", "Ni", "Ni"], "cartesian_positions_angstrom": [[0.402, 0.055, -15.471], [0.404, 4.195, -15.432], [2.02, 5.352, -15.328], [2.04, 1.244, -15.311], [6.477, 5.092, -14.987], [6.506, 0.975, -15.001], [3.952, 0.921, -14.874], [3.938, 5.098, -14.858], [2.444, 7.24, -14.865], [5.102, 7.139, -14.87], [5.107, 2.981, -14.685], [2.531, 3.11, -14.674], [0.231, 6.295, -14.412], [6.987, 7.518, -14.39], [7.039, 3.288, -14.352], [0.35, 2.094, -14.33], [3.741, 7.769, -13.586], [2.023, 5.248, -13.262], [2.145, 0.816, -13.206], [3.682, 3.961, -12.938], [8.188, 8.274, -12.922], [8.23, 4.091, -12.886], [5.561, 0.02, -12.872], [6.711, 6.254, -12.834], [6.776, 2.029, -12.795], [5.747, 4.152, -12.616], [4.202, 6.146, -12.386], [4.234, 2.029, -12.255], [0.381, 6.224, -12.164], [0.474, 1.973, -12.156], [3.666, 8.296, -11.734], [5.992, 6.154, -10.427], [2.324, 6.289, -10.387], [6.03, 2.07, -10.383], [2.396, 2.182, -10.353], [6.222, 8.285, -8.929], [2.146, 4.238, -8.855], [6.275, 4.134, -8.855], [2.035, 0.046, -8.869], [4.216, 4.176, -7.335], [4.148, 8.342, -7.407], [0.02, 4.181, -7.392], [-0.054, 8.35, -7.408], [4.175, 6.274, -5.897], [4.174, 2.07, -5.904], [-0.001, 6.267, -5.914], [-0.003, 2.088, -5.918], [6.262, 2.087, -4.428], [6.262, 6.262, -4.428], [2.087, 2.087, -4.428], [2.087, 6.262, -4.428], [6.262, 4.174, -2.952], [6.262, 0.0, -2.952], [2.087, 4.174, -2.952], [2.087, 0.0, -2.952], [0.0, 8.349, -1.476], [0.0, 4.174, -1.476], [4.174, 8.349, -1.476], [4.174, 4.174, -1.476], [0.0, 2.087, 0.0], [0.0, 6.262, 0.0], [4.174, 2.087, 0.0], [4.174, 6.262, 0.0], [2.087, 6.262, 1.476], [2.087, 2.087, 1.476], [6.262, 6.262, 1.476], [6.262, 2.087, 1.476], [2.087, 0.0, 2.952], [2.087, 4.174, 2.952], [6.262, 0.0, 2.952], [6.262, 4.174, 2.952], [4.174, 4.174, 4.428], [4.174, 8.349, 4.428], [0.0, 4.174, 4.428], [0.0, 0.0, 4.428], [4.156, 6.267, 5.898], [4.151, 2.082, 5.917], [0.033, 6.268, 5.87], [-0.02, 2.07, 5.935], [6.224, 2.065, 7.425], [6.292, 6.323, 7.301], [2.076, 2.01, 7.431], [2.074, 6.26, 7.404], [6.308, 4.26, 8.771], [2.051, 4.14, 8.845], [6.123, 8.295, 8.896], [1.981, 8.288, 8.973], [4.196, 4.317, 10.216], [8.307, 4.295, 10.394], [8.152, 0.029, 10.501], [4.028, 7.867, 10.514], [5.291, 2.053, 11.202], [0.121, 2.37, 12.078], [8.077, 6.382, 12.154], [1.943, 1.381, 12.246], [1.754, 5.652, 12.272], [3.89, 5.654, 12.342], [6.518, 1.224, 12.729], [4.004, 1.416, 12.796], [5.179, 3.601, 12.8], [5.063, 7.633, 12.916], [2.548, 3.49, 12.876], [6.15, 5.614, 12.887], [2.558, 7.66, 12.964], [0.34, 0.22, 13.356], [6.973, 7.561, 13.366], [0.309, 4.374, 13.396], [7.068, 3.004, 13.417], [2.146, 5.658, 14.394], [3.754, 6.81, 14.411], [3.735, 2.725, 14.378], [2.148, 1.487, 14.422], [8.22, 6.591, 14.763], [8.24, 2.419, 14.854], [5.628, 2.328, 14.823], [6.73, 4.445, 14.791], [5.688, 6.559, 14.929], [4.217, 4.556, 14.969], [6.821, 0.279, 15.02], [4.246, 0.301, 15.073], [0.389, 0.558, 15.396], [0.322, 4.73, 15.403], [1.987, 7.74, 15.492], [1.982, 3.589, 15.476], [3.768, 6.505, 16.428], [3.76, 2.332, 16.392], [5.359, 5.294, 16.489], [5.418, 1.204, 16.501], [1.498, 5.57, 16.86], [1.51, 1.393, 16.878], [7.274, 5.633, 16.878], [7.341, 1.477, 17.004], [0.062, 7.718, 17.006], [0.076, 3.574, 17.034], [5.874, 7.681, 17.131], [5.87, 3.459, 17.063], [1.987, 7.411, 17.482], [1.996, 3.244, 17.465], [3.611, 0.251, 17.542], [3.62, 4.41, 17.528], [5.404, 5.652, 18.485], [5.408, 1.491, 18.504], [7.043, 6.794, 18.547], [7.019, 2.686, 18.572], [3.154, 6.585, 18.934], [3.156, 2.429, 18.929], [0.609, 6.511, 19.006], [0.602, 2.338, 19.016], [1.717, 0.248, 19.093], [1.712, 4.424, 19.087], [7.512, 0.302, 19.164], [7.51, 4.519, 19.152], [3.639, 0.583, 19.533], [3.637, 4.736, 19.526], [5.252, 7.743, 19.607], [5.265, 3.574, 19.633], [7.031, 6.475, 20.552], [7.053, 2.313, 20.561], [0.323, 5.328, 20.615], [0.328, 1.133, 20.598], [4.771, 5.538, 21.036], [4.788, 1.414, 21.005], [2.237, 5.65, 21.092], [2.24, 1.496, 21.066], [3.346, 7.738, 21.136], [3.318, 3.571, 21.161], [0.8, 7.642, 21.22], [0.795, 3.495, 21.234], [5.26, 7.383, 21.578], [5.213, 3.287, 21.646], [6.889, 0.207, 21.663], [6.872, 4.394, 21.686]]}}], "notes_on_the_results": {"notes": ["in cells 1 and 2 the two interfaces together are rich in the semiconductor's anions, as the search could choose among a face's endings and add atoms; a real contact with fewer to draw on could have another barrier", "in 1 of its 2 cells the two crystals have mixed, so the interface isn't abrupt: the barrier there is that of the mixed layer found, and not of the contact's own crystal and face, and the interface energy includes the heat of that reaction, as far as this thin cell and short search let it go", "the search could add or remove atoms at the chemical potentials given, as if from a reservoir, and the interface energy includes what that gained; had the two crystals been their only source, with pure elements left over, the same cells would give 1.05 J/m², or less if those elements reacted in turn"]}, "run_times": ["structure search with the learned potential PET-MAD, 3 runs (172 to 298 atoms): 1,384 to 2,193 s each on 16 vCPUs (AMD EPYC).", "r²SCAN relaxation in our DFT code, 2 runs (172 to 199 atoms): 155 to 382 s each on 16 vCPUs (AMD EPYC, Intel Xeon).", "r²SCAN single point in our DFT code (199 atoms): 870 s on 60 vCPUs (AMD EPYC).", "r²SCAN single point in our DFT code (172 atoms): 284 s on 16 vCPUs (AMD EPYC)."]}